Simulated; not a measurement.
{"material": "amorphous SiO₂/largely crystalline HfO₂ with an oxide layer of 50% Al and 50% W", "family": "dipole layers between amorphous silica and largely crystalline hafnia", "design": {"dopant": "Al", "codopant": "W", "share": 50}, "added_cations_1e14_per_cm2": {"Al": 3.63, "W": 3.63}, "method": "Learned potentials made this structure. NEP89 quenched the two films, and PET-MAD relaxed them, and then, with every mass set to 25 u, melted the middle of the stack at 5000 K, held it at 3200 K for 4.5 ps, cooled it to 1400 K in 9 ps and then to 100 K, and relaxed it. r²SCAN at 500 eV (PAW, Γ point, dipole correction) then relaxed it for up to 12 steps, towards 0.12 eV/Å. Atoms tagged 0 stayed where the potentials put them, and those tagged 2 moved as one body. The undoped stacks' and crystalline oxides' values were calculated beforehand in the DFT code, with the same PAW files. A threshold shift is the vacuum step of a blank, which is the same stack with a layer of HfO₂, less this stack's.", "check_against_measurements": "This method missed its check: for six elements, differences between mean shifts were 0.32 V off, where 0.25 was allowed and predicting no change gives 0.44. That supports a large change's direction, and not its size. The other quantities are unchecked. Measured with Al alone, in other stacks: +40 mV for each 10¹⁴/cm² (Suarez-Segovia et al., IEEE Electron Device Letters), and +0.12 V for 0.56 nm of its oxide (Zheng et al., IEEE Transactions on Electron Devices, 2022). No measured shift was compared for W.", "limits": "There is no silicon channel, gate metal or fixed charge, and the layer was put at the interface by hand. The potentials have no explicit long-range electrostatics. PET-MAD's energies favour large dipoles more than r²SCAN's do, so it probably exaggerates differences between layers. The slab's free faces can set its gap. The melt's height is fixed by an assumed volume for each oxide, which the added thickness mostly repeats.", "note": "This is one small glass. Its step scatters from glass to glass by 0.6 to 1.2 V, depending on the layer, so only the mean of many is a prediction. A state's shares are as the DFT code divides it among the atoms, and another division would give other shares.", "zero_of_the_shifts": "The blank only adds HfO₂ to HfO₂, which should shift nothing, yet its vacuum step lies 0.26 ± 0.05 V from that of the stack with no layer, for an unknown cause. So the zero of these shifts is unsure by about that much, and those from the blank were mostly more negative than the measured ones.", "threshold_shift_of_all_cells_V": {"mean": 0.095, "standard_error": 0.073, "cells": 124, "mean_from_the_stack_with_no_layer": 0.362}, "r2SCAN": {"vacuum_step_hafnia_less_silica_eV": -2.279, "slab_gap_eV": 3.007, "highest_filled_state_shares": {"Si": 0.03, "O": 0.96, "Hf": 0.0, "Al": 0.01, "W": 0.0}, "lowest_empty_state_shares": {"Si": 0.01, "O": 0.39, "Hf": 0.04, "Al": 0.01, "W": 0.54}, "threshold_shift_V": 0.304, "largest_force_left_eV_per_angstrom": 0.087, "dopants": {"Al": {"effective_coordination_number": 4.14, "oxygen_bond_angstrom": 1.777, "share_of_its_oxygens_on_Si": 0.27, "share_of_its_oxygens_on_Hf": 0.47}, "W": {"effective_coordination_number": 4.34, "oxygen_bond_angstrom": 1.838, "share_of_its_oxygens_on_Si": 0.15, "share_of_its_oxygens_on_Hf": 0.5}}, "Si_O_Si_bridges": 44, "oxygens_on_one_Si": 8, "O_O_bonds": 0}, "structure_from_the_learned_potentials": {"cell_angstrom": [10.5, 10.5, 30.0], "elements": "Si Si O O O Si O Si Si O O Si O O Si O O O O O O Si O O Si Si Si Si O O O Si O O O O Si O Si O O O O O Si O O O Si O O Si O Si O O Si O O O Si O Si O O O O O Si O Si O O O O Hf O Hf O Hf O O Hf O Hf Hf O O Hf O O O Hf O Hf O Hf O O O Hf O Hf O Hf Hf O Hf O O O O O O O O O O O O Hf O O O O Hf Hf O O Hf O O O Hf Hf Hf O Hf O O Hf O O O O O Al O O W O O O O O O W O O W O W O Al O Al O O Al O", "tags": "01101100010001111011011010111101100111011111110010010011101000001100010021211111222212222112121221111122111221211121212122121212122221222111221111111111111111111111111111", "positions_angstrom": [[5.265, 9.789, 6.411], [7.606, 5.741, 9.484], [3.382, 6.358, 15.956], [4.364, 3.748, 6.816], [8.678, 5.194, 10.582], [1.802, 4.604, 12.67], [2.082, 4.79, 7.467], [4.171, 7.804, 8.425], [0.012, 1.104, 7.138], [2.938, 7.931, 13.91], [4.382, 6.175, 8.144], [0.307, 8.926, 6.147], [2.952, 1.602, 7.621], [7.414, 1.488, 12.244], [8.892, 9.006, 11.255], [9.652, 1.446, 13.47], [7.158, 6.02, 13.052], [5.263, 8.869, 7.789], [9.707, 2.819, 11.141], [8.26, 10.281, 10.478], [6.665, 4.502, 8.937], [4.237, 8.561, 13.197], [1.792, 2.921, 9.376], [0.81, 10.486, 6.25], [7.087, 0.81, 10.8], [8.231, 9.89, 6.384], [2.268, 6.812, 14.877], [6.613, 7.111, 11.974], [3.369, 4.568, 12.173], [3.7, 9.664, 12.127], [0.596, 0.721, 8.636], [7.207, 4.573, 13.686], [1.514, 3.11, 13.217], [3.448, 6.298, 5.775], [4.139, 8.991, 5.485], [7.631, 8.343, 12.052], [4.095, 9.963, 10.6], [7.415, 2.109, 9.868], [2.056, 1.378, 8.954], [1.713, 5.633, 13.901], [9.388, 8.109, 9.984], [10.1, 9.862, 15.349], [6.595, 6.623, 10.414], [4.312, 3.787, 15.953], [10.044, 4.309, 10.561], [5.438, 3.416, 11.13], [1.498, 8.148, 5.356], [10.365, 4.466, 8.943], [8.834, 2.319, 12.458], [6.758, 9.815, 5.725], [2.825, 8.132, 7.566], [6.231, 3.185, 9.736], [8.307, 6.558, 8.236], [2.994, 7.885, 5.958], [4.036, 8.463, 9.899], [2.962, 0.469, 9.965], [4.542, 3.493, 12.475], [8.932, 0.849, 6.775], [10.007, 9.347, 12.328], [9.318, 9.075, 5.457], [3.603, 5.219, 7.036], [0.397, 2.699, 7.028], [4.455, 2.186, 7.423], [5.073, 0.924, 6.586], [8.41, 3.764, 13.069], [0.752, 4.94, 11.469], [5.297, 2.321, 8.822], [10.45, 8.149, 7.565], [1.056, 3.74, 8.136], [5.099, 7.436, 12.397], [9.045, 8.014, 8.394], [8.076, 9.159, 7.816], [2.114, 5.741, 24.585], [5.067, 10.124, 17.108], [9.109, 5.74, 24.581], [9.036, 8.549, 19.446], [7.438, 9.918, 18.962], [3.678, 5.862, 20.47], [9.194, 7.123, 20.867], [7.334, 0.6, 20.55], [9.103, 2.931, 24.641], [2.108, 0.49, 24.591], [0.36, 1.782, 24.219], [0.364, 0.528, 22.635], [5.544, 3.576, 19.119], [9.116, 9.62, 23.121], [9.114, 0.492, 24.592], [0.36, 3.255, 22.832], [3.862, 7.03, 24.217], [3.924, 2.202, 13.234], [1.007, 7.381, 15.698], [5.611, 8.18, 24.644], [5.595, 8.945, 18.766], [5.607, 0.49, 24.577], [2.239, 8.615, 19.398], [7.369, 0.523, 22.635], [2.112, 4.368, 23.114], [9.328, 4.594, 20.967], [2.034, 4.636, 20.922], [1.918, 9.83, 20.941], [2.127, 3.238, 19.235], [7.04, 7.461, 19.495], [9.107, 4.366, 23.115], [7.347, 5.777, 22.635], [7.611, 5.774, 20.485], [3.894, 1.038, 20.554], [0.426, 4.603, 18.926], [5.604, 4.37, 23.118], [2.114, 2.932, 24.642], [9.1, 9.904, 21.036], [2.112, 8.182, 24.643], [8.859, 8.049, 17.44], [5.945, 5.236, 17.571], [5.804, 1.697, 19.947], [7.366, 8.501, 22.832], [8.935, 1.898, 20.267], [5.607, 5.738, 24.596], [6.17, 2.495, 17.442], [3.849, 0.521, 22.63], [4.081, 7.528, 19.306], [5.612, 9.612, 23.114], [5.604, 2.93, 24.642], [2.125, 7.115, 20.834], [3.862, 8.497, 22.824], [3.523, 0.788, 15.563], [3.856, 1.781, 24.211], [0.396, 6.027, 20.467], [3.858, 3.245, 22.816], [5.606, 5.145, 20.738], [7.361, 7.03, 24.219], [0.364, 8.501, 22.822], [0.366, 5.778, 22.63], [7.354, 3.25, 22.822], [0.26, 0.726, 20.404], [0.364, 7.034, 24.213], [2.113, 9.618, 23.116], [3.866, 5.774, 22.633], [0.254, 8.812, 16.761], [1.987, 1.823, 20.739], [6.087, 1.422, 14.991], [7.357, 1.784, 24.213], [9.116, 8.18, 24.644], [7.428, 3.799, 19.687], [6.114, 7.791, 17.131], [3.168, 1.838, 18.235], [1.491, 2.355, 15.735], [5.108, 10.473, 15.387], [5.232, 9.254, 14.238], [5.677, 3.953, 13.597], [2.306, 1.793, 14.335], [7.971, 6.306, 15.688], [8.828, 3.099, 17.481], [3.807, 10.076, 19.161], [2.122, 9.448, 17.409], [5.596, 0.153, 10.606], [1.538, 0.341, 13.699], [7.517, 6.641, 17.284], [3.981, 3.139, 20.291], [10.485, 9.948, 18.864], [9.326, 3.461, 19.05], [0.485, 7.526, 18.967], [5.928, 3.006, 15.778], [7.316, 4.079, 15.296], [10.297, 10.372, 13.7], [3.552, 4.837, 18.56], [3.36, 0.285, 17.39], [8.547, 5.577, 18.535], [0.347, 2.215, 18.944], [4.237, 5.328, 16.97], [5.634, 9.866, 20.978]]}, "structure_after_r2SCAN": {"cell_angstrom": [10.5, 10.5, 30.0], "elements": "Si Si O O O Si O Si Si O O Si O O Si O O O O O O Si O O Si Si Si Si O O O Si O O O O Si O Si O O O O O Si O O O Si O O Si O Si O O Si O O O Si O Si O O O O O Si O Si O O O O Hf O Hf O Hf O O Hf O Hf Hf O O Hf O O O Hf O Hf O Hf O O O Hf O Hf O Hf Hf O Hf O O O O O O O O O O O O Hf O O O O Hf Hf O O Hf O O O Hf Hf Hf O Hf O O Hf O O O O O Al O O W O O O O O O W O O W O W O Al O Al O O Al O", "tags": "01101100010001111011011010111101100111011111110010010011101000001100010021211111222212222112121221111122111221211121212122121212122221222111221111111111111111111111111111", "positions_angstrom": [[5.265, 9.789, 6.411], [7.593, 5.75, 9.478], [3.461, 6.544, 15.838], [4.364, 3.748, 6.816], [8.658, 5.196, 10.573], [1.798, 4.722, 12.622], [2.082, 4.79, 7.467], [4.171, 7.804, 8.425], [0.012, 1.104, 7.138], [2.94, 8.087, 13.826], [4.382, 6.175, 8.144], [0.307, 8.926, 6.147], [2.952, 1.602, 7.621], [7.464, 1.403, 12.205], [8.945, 9.067, 11.206], [9.663, 1.547, 13.494], [7.234, 6.126, 13.003], [5.263, 8.869, 7.789], [9.731, 2.834, 11.13], [8.341, 10.319, 10.373], [6.665, 4.502, 8.937], [4.288, 8.696, 13.188], [1.794, 2.922, 9.377], [0.81, 10.486, 6.25], [7.135, 0.796, 10.731], [8.231, 9.89, 6.384], [2.304, 6.963, 14.797], [6.652, 7.213, 11.939], [3.353, 4.662, 12.095], [3.794, 9.792, 12.105], [0.596, 0.721, 8.636], [7.185, 4.668, 13.592], [1.505, 3.244, 13.213], [3.448, 6.298, 5.775], [4.139, 8.991, 5.485], [7.66, 8.45, 12.002], [4.139, 9.985, 10.552], [7.431, 2.141, 9.861], [2.056, 1.378, 8.954], [1.741, 5.779, 13.835], [9.414, 8.103, 9.98], [10.133, 9.959, 15.307], [6.602, 6.669, 10.4], [4.365, 3.995, 15.987], [10.031, 4.331, 10.549], [5.448, 3.438, 11.132], [1.498, 8.148, 5.356], [10.365, 4.466, 8.943], [8.826, 2.324, 12.418], [6.758, 9.815, 5.725], [2.825, 8.132, 7.566], [6.228, 3.19, 9.731], [8.307, 6.558, 8.236], [2.994, 7.885, 5.958], [4.035, 8.467, 9.9], [2.991, 0.485, 9.947], [4.525, 3.6, 12.444], [8.932, 0.849, 6.775], [10.039, 9.446, 12.292], [9.318, 9.075, 5.457], [3.603, 5.219, 7.036], [0.397, 2.699, 7.028], [4.455, 2.186, 7.423], [5.073, 0.924, 6.586], [8.287, 3.757, 12.953], [0.717, 5.015, 11.45], [5.297, 2.321, 8.822], [10.45, 8.149, 7.565], [1.056, 3.74, 8.136], [5.159, 7.554, 12.425], [9.045, 8.014, 8.394], [8.076, 9.159, 7.816], [2.142, 6.129, 24.545], [5.112, 10.422, 17.087], [9.138, 6.129, 24.541], [9.074, 8.908, 19.404], [7.473, 10.244, 18.932], [3.716, 6.202, 20.428], [9.229, 7.476, 20.802], [7.36, 0.948, 20.505], [9.131, 3.32, 24.601], [2.137, 0.878, 24.551], [0.389, 2.17, 24.179], [0.393, 0.917, 22.595], [5.577, 3.892, 19.075], [9.145, 10.008, 23.081], [9.143, 0.88, 24.553], [0.388, 3.643, 22.793], [3.89, 7.419, 24.177], [3.912, 2.33, 13.233], [1.066, 7.51, 15.674], [5.64, 8.569, 24.604], [5.635, 9.258, 18.726], [5.636, 0.878, 24.537], [2.27, 8.954, 19.381], [7.398, 0.912, 22.595], [2.141, 4.756, 23.074], [9.357, 4.953, 20.934], [2.068, 4.987, 20.876], [1.973, 10.196, 20.912], [2.157, 3.563, 19.198], [7.068, 7.777, 19.452], [9.136, 4.754, 23.075], [7.376, 6.165, 22.595], [7.63, 6.111, 20.448], [3.911, 1.369, 20.493], [0.454, 4.937, 18.881], [5.633, 4.759, 23.078], [2.142, 3.321, 24.602], [9.125, 10.262, 21.002], [2.14, 8.571, 24.603], [8.897, 8.327, 17.42], [5.994, 5.522, 17.535], [5.824, 2.019, 19.894], [7.395, 8.889, 22.792], [8.952, 2.246, 20.231], [5.635, 6.127, 24.556], [6.28, 2.767, 17.44], [3.878, 0.91, 22.59], [4.122, 7.849, 19.275], [5.641, 10.0, 23.074], [5.633, 3.319, 24.602], [2.153, 7.461, 20.798], [3.891, 8.885, 22.784], [3.551, 0.995, 15.536], [3.885, 2.17, 24.171], [0.427, 6.37, 20.415], [3.887, 3.633, 22.776], [5.631, 5.475, 20.711], [7.389, 7.418, 24.179], [0.393, 8.889, 22.782], [0.395, 6.166, 22.59], [7.383, 3.639, 22.782], [0.289, 1.08, 20.372], [0.393, 7.423, 24.173], [2.142, 10.007, 23.076], [3.894, 6.162, 22.593], [0.338, 8.958, 16.718], [2.012, 2.177, 20.715], [6.119, 1.635, 14.98], [7.386, 2.172, 24.173], [9.145, 8.569, 24.605], [7.452, 4.128, 19.667], [6.16, 8.1, 17.087], [3.207, 2.126, 18.223], [1.466, 2.451, 15.715], [5.134, 10.683, 15.348], [5.227, 9.394, 14.278], [5.626, 4.134, 13.566], [2.28, 1.919, 14.303], [8.0, 6.568, 15.663], [8.868, 3.406, 17.443], [3.834, 10.378, 19.123], [2.166, 9.711, 17.366], [5.66, 0.127, 10.506], [1.565, 0.44, 13.654], [7.55, 6.941, 17.246], [4.009, 3.467, 20.255], [10.563, 10.262, 18.87], [9.345, 3.813, 19.005], [0.537, 7.831, 18.897], [5.974, 3.219, 15.771], [7.335, 4.301, 15.223], [10.325, 10.469, 13.661], [3.596, 5.157, 18.52], [3.39, 0.57, 17.353], [8.581, 5.874, 18.514], [0.371, 2.552, 18.916], [4.295, 5.58, 16.919], [5.667, 10.214, 20.945]]}, "run_times": ["melt and quench of 2 cells with the learned potential PET-MAD, 64 runs (170 atoms): 2,884 to 5,459 s each on 4 vCPUs (AMD EPYC).", "r²SCAN relaxation, 127 runs (170 atoms): 126 to 1,342 s each on 16 vCPUs (AMD EPYC, Intel Xeon).", "HSE06 single point, 4 runs (170 atoms): 478 to 1,537 s each on 16 vCPUs (AMD EPYC, Intel Xeon)."]}